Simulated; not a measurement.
{"series": "Sharp joins with Sc-terminated ScSi(010)", "what_changes": "the other conductor, and with it the match of the lattices", "about": "These values are gathered from the members' own records, and the series may have further members that aren't given here. A pair of members is compared in the methods that have both. The methods disagree on it if two put it in opposite orders, each by more than any stated margin, and it's otherwise too close to tell if one is within that margin. Signs are counted likewise. A percentage is null where the mean size is within the margin. Agreement between methods doesn't show that they're right.", "quantities": [{"quantity": "the specific resistance at 300 K, in fΩ m²", "methods_and_checks": ["Landauer transmission at zero bias between perfect leads, by plane-wave DFT, with every method on one structure. The value is 1/G − (1/G₁ + 1/G₂)/2, where G₁ and G₂ are the ballistic conductances of the two leads alone. This method missed its lab check. On sharp joins of 27 pairs of elemental metals, the main method differed from the resistances measured in cold, mostly sputtered multilayers by a factor of 1.8 on average, with 16 too high, and several off by over threefold. A magnet counted by a quarter of the sum of its two spins' resistances. Without the 4 pairs that mix most in those samples the mean factor was 1.6. Where two pairs' measurements differ by over 75%, it ordered them rightly 83% of the time. Through a layer of h-BN it was many orders of magnitude under the one measurement, whose transferred sheet may not have been in clean contact. We found no usable measurement for a conducting liner, a residue or a compound's join."], "members": [{"member": "Cu(111)", "note": "16:6 cells of Cu:ScSi, with their closest rows 5° apart and strains of up to 0.9%.", "r²SCAN": 2.97, "PBEsol": 2.88, "LAK": 2.9}, {"member": "Mo(110)", "note": "12:6 cells of Mo:ScSi, with their closest rows 0° apart and strains of up to 1.7%. Other forms, in r²SCAN: 2.81 (0.01 J/m² higher).", "r²SCAN": 3.04, "PBEsol": 2.91, "LAK": 3.06}, {"member": "Ru(0001)", "note": "9:4 cells of Ru:ScSi, with their closest rows 0° apart and strains of up to 2.1%. Other forms, in r²SCAN: 3.84 (0.02 J/m² higher).", "r²SCAN": 3.79, "PBEsol": 3.6, "LAK": 3.82}], "agreement": {"margin": 0.02, "all methods": {"on_each_member's_sign": {"agree": 3, "disagree": 0}, "on_each_pair's_order": {"agree": 3, "disagree": 0}}, "PBEsol against r²SCAN": {"on_each_member's_sign": {"agree": 3, "disagree": 0}, "on_each_pair's_order": {"agree": 3, "disagree": 0}, "mean_difference": -0.137, "mean_absolute_difference_as_percent_of_the_mean_size": 4.2, "mean_absolute_difference_in_changes_between_members_as_percent_of_their_mean_size": 12.2}, "LAK against r²SCAN": {"on_each_member's_sign": {"agree": 3, "disagree": 0}, "on_each_pair's_order": {"agree": 3, "disagree": 0}, "mean_difference": -0.00667, "mean_absolute_difference_as_percent_of_the_mean_size": 1.2, "mean_absolute_difference_in_changes_between_members_as_percent_of_their_mean_size": 12.2}}}, {"quantity": "the work of adhesion (the least, where several interfaces were parted), in J/m²", "methods_and_checks": ["Plane-wave DFT, at 0 K, with the other methods as single points. Works of adhesion missed our lab check, on 12 similar pairs, nearly all with Cu. Clean cells at 0 K differed from the measurements, most of which were made hot, by 99% of their size on average (10 too high)."], "members": [{"member": "Cu(111)", "note": "16:6 cells of Cu:ScSi, with their closest rows 5° apart and strains of up to 0.9%.", "r²SCAN": 1.97, "PBEsol": 2.17, "RPBE": 1.49}, {"member": "Mo(110)", "note": "12:6 cells of Mo:ScSi, with their closest rows 0° apart and strains of up to 1.7%.", "r²SCAN": 2.56, "PBEsol": 2.84, "RPBE": 2.15}, {"member": "Ru(0001)", "note": "9:4 cells of Ru:ScSi, with their closest rows 0° apart and strains of up to 2.1%.", "r²SCAN": 3.08, "PBEsol": 3.31, "RPBE": 2.54}], "agreement": {"margin": 0.05, "all methods": {"on_each_member's_sign": {"agree": 3, "disagree": 0}, "on_each_pair's_order": {"agree": 3, "disagree": 0}}, "PBEsol against r²SCAN": {"on_each_member's_sign": {"agree": 3, "disagree": 0}, "on_each_pair's_order": {"agree": 3, "disagree": 0}, "mean_difference": 0.237, "mean_absolute_difference_as_percent_of_the_mean_size": 9.3, "mean_absolute_difference_in_changes_between_members_as_percent_of_their_mean_size": 7.2}, "RPBE against r²SCAN": {"on_each_member's_sign": {"agree": 3, "disagree": 0}, "on_each_pair's_order": {"agree": 3, "disagree": 0}, "mean_difference": -0.477, "mean_absolute_difference_as_percent_of_the_mean_size": 18.8, "mean_absolute_difference_in_changes_between_members_as_percent_of_their_mean_size": 11.7}}}]}